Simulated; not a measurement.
{"formula": "Ba4Sr3In", "space_group": "P4/mmm", "property": "relaxed structure and formation energy", "method": {"name": "r²SCAN", "program": "dft", "known_error": "On alloys and other crystals with few anions or none in our tests, it missed measured formation enthalpies by 0.05 eV per atom and volumes by 1.5% on average. Its competing phases and elements may have used any of our builds. Put on one zero, their energies agreed within 0.13 meV per atom in nine of ten, but about one magnetic run in fifty ended in another state."}, "notes": ["A learned potential took the relaxation's first steps, and DFT finished it. No distortion of lower symmetry was looked for, except any that an order of spins or orbitals brings, so the crystal may be unstable against one.", "The hull is built from a list of measured and predicted phases of these elements, in the same method. Most of those were relaxed by a learned potential and then loosely by DFT, which in a few left the potential's cell as it was.", "The states at the Fermi level are averaged over about 0.1 eV.", "A label such as Ba1 counts that element's sites, in the structure's order.", "The formation energy is relative to bcc Ba, fcc Sr (ferromagnetic in r²SCAN, unlike the real metal; the moments lower that metal by about 8 meV per Sr atom) and tetragonal In.", "Our list of phases has no other structure of this formula, so none was compared."], "caution": "Some of these results are doubtful; see the notes after them.", "structure": {"cell": {"a": 4.221, "c": 25.293}, "sites": [["Ba", "2g", 0, 0, 0.1382], ["Ba", "2g", 0, 0, 0.4173], ["Sr", "1c", 0.5, 0.5, 0], ["Sr", "2h", 0.5, 0.5, 0.2755], ["In", "1d", 0.5, 0.5, 0.5]], "relaxed_in": "r²SCAN", "before_relaxation": {"source": "a calculated one from the Alexandria database", "space_group": "P4/mmm", "cell": {"a": 4.326, "c": 23.275}, "sites": [["Ba", "2g", 0, 0, 0.1363], ["Ba", "2g", 0, 0, 0.4136], ["Sr", "1c", 0.5, 0.5, 0], ["Sr", "2h", 0.5, 0.5, 0.2717], ["In", "1d", 0.5, 0.5, 0.5]]}}, "values": {"formation_energy_eV_per_atom": -0.157, "energy_above_hull_meV_per_atom": 27, "cohesive_energy_eV_per_atom": 2.15, "band_gap_eV": 0.0, "states_at_fermi_level_per_eV_per_atom": 0.52, "unenhanced_sommerfeld_coefficient_mJ_per_K2_per_mol_of_atoms": 1.22, "density_g_per_cm3": 3.42, "volume_Å3_per_atom": 56.32, "magnetic_order": "antiferromagnetic", "kind_of_order_is_decided_in_this_method": true, "net_moment_μB_per_formula_unit": 0.0, "dimensions_of_bonding": 3, "is_polar": false, "nearest_neighbours_Å": {"Ba–In": 3.65, "Ba–Ba": 4.19, "Sr–Sr": 4.22}, "neighbours": {"Ba1": "4 Ba at 4.22 Å and 8 Sr (4 at 4.58 and 4 at 4.60 Å) [cuboctahedron]", "Ba2": "4 In at 3.65 Å, 5 Ba (1 at 4.19 and 4 at 4.22 Å) and 4 Sr at 4.66 Å", "Sr1": "4 Sr at 4.22 Å and 8 Ba at 4.60 Å [cuboctahedron]", "Sr2": "4 Sr at 4.22 Å and 8 Ba (4 at 4.58 and 4 at 4.66 Å) [cuboctahedron]", "In": "8 Ba at 3.65 Å [cube]"}, "lowest_mixture_of_other_formulas": [{"formula": "Ba13Sr2", "space_group": "P-1", "share_of_atoms": 0.557, "formation_energy_eV_per_atom": -0.022, "structure_is_from": "Alexandria"}, {"formula": "Sr28In11", "space_group": "Imm2", "share_of_atoms": 0.419, "formation_energy_eV_per_atom": -0.388, "structure_is_from": "the Materials Project"}, {"formula": "Ba28In11", "space_group": "Imm2", "share_of_atoms": 0.024, "formation_energy_eV_per_atom": -0.395, "structure_is_by_analogy": true}], "energy_above_that_mixture_meV_per_atom": 27}, "notes_on_the_results": {"notes": ["DFT often gives a metal weak moments that the real one lacks, so this one's may not be real."]}, "run_times": {"relaxation_and_ground_state": ["The learned potential PET-MAD, first guess at the structure, which DFT may not use (8 atoms): 13 s on 4 vCPUs (AMD EPYC).", "r²SCAN single point, 11 runs: from 10 s (8 atoms, 64 k-points, light settings) to 47 s (8 atoms, 32 k-points, spin-polarised) on 4 vCPUs (AMD EPYC), summing to 6.4 min.", "r²SCAN single point, 9 runs (spin-polarised, light settings): from 18 s (16 atoms, 49 k-points) to 42 s (32 atoms, 64 k-points) on 16 vCPUs (AMD EPYC), summing to 3.7 min.", "r²SCAN relaxation, 4 runs (spin-polarised): from 30 s (8 atoms, 98 k-points, 5 steps) to 47 s (16 atoms, 144 k-points, 4 steps) on 16 vCPUs (AMD EPYC), summing to 2.6 min.", "r²SCAN single point with band energies (16 atoms, 144 k-points, bands at 56 k-points, spin-polarised): 74 s on 16 vCPUs (AMD EPYC).", "Together these used 2.5 vCPU-hours."]}}